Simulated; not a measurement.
{"formula": "GeVMoO6", "space_group": "Pc", "property": "refractive index and optical absorption", "method": {"name": "r²SCAN+U by independent particles, moved to HSE06's gap, without excitons, local fields, phonons or spin–orbit coupling", "program": "dft", "known_error": "We have no test on magnets, and in our tests on 54 other crystals with direct gaps over 1.2 eV, it missed the refractive index measured below the gap by 3% on average."}, "notes": ["In a magnet one shift for all transitions is crude, and those within an ion's own shell, which colour many such crystals, are missing.", "The onsets share the error of HSE06's gap. In our tests on 44 magnetic insulators of 3d metals, HSE06 missed the measured gap, mostly an edge of absorption, by 0.7 eV on average, and was usually too wide.", "Coordinates of k are in the reciprocal axes of the conventional cell.", "The remaining notes are on the crystal's structure and ground state.", "The gap in r²SCAN+U may be too narrow, but a U on Mo or W can also open a gap in a crystal that is really a metal.", "r²SCAN+U can choose the wrong magnetic order, or give one to a crystal that really has none.", "A U can give moments to a compound with one d electron that really has none, as it does the metal SrVO₃, and VO₂, whose ions really pair.", "With a U, an order of the d orbitals can distort a crystal far more than it really does."], "caution": "Some of these results are doubtful; see the notes after them.", "structure": {"cell": {"a": 4.525, "b": 4.526, "c": 10.027, "beta": 116.26}, "sites": [["Ge", "2a", 0, 0.2483, 0], ["V", "2a", 0.3226, 0.2549, 0.3331], ["Mo", "2a", 0.6647, 0.2516, 0.6645], ["O", "2a", 0.0475, 0.4571, 0.843], ["O", "2a", 0.2899, 0.0378, 0.4919], ["O", "2a", 0.3537, 0.4352, 0.1621], ["O", "2a", 0.6463, 0.0575, 0.8391], ["O", "2a", 0.7045, 0.4502, 0.4959], ["O", "2a", 0.9787, 0.0583, 0.1631]], "relaxed_in": "r²SCAN+U (U = 1 eV on V and 2.7 eV on Mo)", "starting_structure": "a calculated one from the Alexandria database"}, "values": {"refractive_index_at_long_wavelengths": 2.65, "electronic_permittivity": 7.01, "refractive_index_at_589_nm": 1.76, "refractive_index_at_589_nm_by_polarisation": {"nearly perpendicular to the bc plane": 1.16, "along b": 1.59, "at 4° from c": 2.52}, "birefringence_at_long_wavelengths": 0.036, "birefringence_at_589_nm": 1.361, "abbe_number": null, "onset_of_direct_absorption_at_1_per_μm_eV": 1.47, "onset_above_band_gap_eV": 0.34, "onset_of_direct_absorption_at_10_per_μm_eV": 1.54, "direct_absorption_at_589_nm_per_μm": 13, "efficiency_of_an_ideal_solar_cell_0.5_μm_thick_by_direct_absorption_percent": 22.6}, "ground_state": {"method": "r²SCAN+U", "program": "dft", "energy_above_hull_meV_per_atom": 16, "magnetic_order": "antiferromagnetic"}, "notes_on_the_results": {"notes": ["Every transition is moved up by 0.40 eV, which makes the least direct gap 1.47 eV, as in HSE06. The band gap in HSE06 is 1.13 eV, and without phonons nothing is absorbed between the two.", "The transition across r²SCAN+U's least direct gap, at the zone-boundary point k = (0.5, 0.5, 0), is weak: its Kane energy 2|p|²/m is 0.13 eV, as a mean over polarisations. No transition at that point up to 3.0 eV higher has a mean Kane energy of 1 eV. But absorption is strong just above that gap, so the transition across the least direct gap doesn't describe the edge.", "The polarisations' onsets lie close together: their spread, from where one reaches 1 per μm to where all do, is 0.04 eV.", "Up to 8 eV, the mean ε₂, smoothed by 0.1 eV, has peaks of 5.4 at 1.7 eV and 5.2 at 4.6 eV.", "Light of 589 nm lies above the direct gap, so the index there is the real part of a complex one, which we haven't tested and which can change fast with the wavelength. The mean index doesn't rise from 656 nm to 486, where it is 3.03 and 2.39, so it has no Abbe number.", "The mean indices, the absorption, its onsets and the efficiency are from n and k averaged over the three principal polarisations, whose permittivities are the eigenvalues of the complex tensor. The electronic permittivity is the mean of those eigenvalues in the static limit, and so needn't be the mean index squared. At 589 nm the three polarisations have indices of 1.21, 1.59 and 2.48, and coefficients 4πk/λ of 19, 12 and 8.1 per μm. The principal polarisations aren't all linear here, so their indices differ from those of linear ones, which give the birefringence. Where the polarisations differ much, a real film or powder can be far from their mean, depending on its grains' size and orientation.", "Sunlight (AM1.5G) offers 43.3 mA/cm² above the band gap of 1.13 eV, of which a film 500 nm thick on a mirror, with no reflection at its front, absorbs 29.6 by direct transitions. With only the radiative loss of a perfect absorber with that gap, a film's efficiency would be 22.6%. With so indirect a gap a real film also absorbs with a phonon's help, as silicon does, and could be far more efficient.", "HSE06 can hold up moments and open a false gap in a compound of a 4d or 5d metal that is really a metal, as many ruthenates and molybdates are.", "The remaining notes are on the crystal's structure and ground state.", "The crystal's relaxation began in space group P4_2nm with 18 atoms in the primitive cell, and didn't keep that symmetry."]}, "run_times": {"this_property": ["HSE06 single point with band energies, 2 runs (18 atoms, 50 k-points, bands at 9 k-points, spin-polarised): 1.8 to 1.9 min each on 16 vCPUs (AMD EPYC).", "PBEsol+U single point, 2 runs (18 atoms, 18 k-points, spin-polarised): 14 s each on 4 vCPUs (AMD EPYC).", "PBEsol+U search for the lowest filling of the orbitals (18 atoms, 18 k-points, spin-polarised, light settings): 69 s on 4 vCPUs (AMD EPYC).", "r²SCAN+U single point with independent-particle optics (18 atoms, 192 k-points, 48-point k-mesh for the optics, 142 bands, k·p interpolation between the k-points, spin-polarised): 76 s on 16 vCPUs (AMD EPYC).", "r²SCAN+U single point with independent-particle optics (18 atoms, 192 k-points, 1 k-point for the optics, 43 empty bands, spin-polarised): 1.8 min on 16 vCPUs (AMD EPYC).", "Together these used 1.9 vCPU-hours."]}}